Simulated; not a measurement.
{"formula": "Cs2RbVCl6", "space_group": "Fm-3m", "property": "magnetocrystalline anisotropy and orbital moments", "method": {"name": "r²SCAN with spin–orbit coupling, by second variation with a local stand-in for r²SCAN's exchange–correlation kernel in the spins' response", "program": "dft", "known_error": "On insulators with first-row d³ or high-spin d⁵ ions in our tests, it missed the measured anisotropy by up to 0.35 meV per magnetic atom."}, "notes": ["These values belong to the calculated collinear order, which may well not be the real one, and another order would have others.", "The finest k-mesh has 1,000 points, with 175 empty bands and a smearing of 0.1 eV.", "By its cubic symmetry the crystal has no anisotropy of second order.", "The remaining notes are on the crystal's structure and ground state.", "In our tests on five chlorides and bromides, the gap in r²SCAN with a U was up to 1.5 eV too narrow.", "r²SCAN+U+rVV10 can choose the wrong magnetic order, or give one to a crystal that really has none."], "caution": "Some of these results are doubtful; see the notes after them.", "values": {"anisotropy_constant_MJ_per_m3": null}, "structure": {"cell": {"a": 10.834}, "sites": [["Cs", "8c", 0.25, 0.25, 0.25], ["Rb", "4a", 0, 0, 0], ["V", "4b", 0.5, 0.5, 0.5], ["Cl", "24e", 0.28, 0, 0]], "relaxed_in": "r²SCAN+U+rVV10 (U = 1 eV on V)", "starting_structure": "a calculated one from the Alexandria database"}, "ground_state": {"method": "r²SCAN+U+rVV10", "program": "dft", "energy_above_hull_meV_per_atom": 15, "magnetic_order": "ferromagnetic", "kind_of_order_is_decided_in_this_method": false}, "notes_on_the_results": {"notes": ["The cell in which it was calculated lacks the crystal's cubic symmetry, so the constant below is only that cell's error, and isn't given as a value.", "None of the figures below is given as a value, since r²SCAN loses the gap that the crystal has in its ground state.", "Spin–orbit coupling is added to the collinear state by second variation. In r²SCAN the spin moments within atomic spheres are V 1.76 μB. This calculation leaves out the U, so its moments and gap differ from the ground state's. The net spin moment gives μ₀M = 0.07 T.", "The spins come out lying in the plane at right angles to [111]. Along [111] they cost 0.0170 meV per magnetic atom more, so K = −0.0086 MJ/m³, to within about 0.0031 from the k-points and their smearing. The order has less symmetry than the crystal, and these directions are for one of its domains.", "Orbital moments within atomic spheres, in second variation, with the spins along [111] and then along [1 −1 0], and positive where parallel to the atom's spin: V −0.116 and −0.118 μB.", "The remaining notes are on the crystal's structure and ground state.", "The magnetic order is undecided, since the lowest states are too close to rank with confidence. The spins lie 7.7 Å or more apart and hardly couple, so they would be paramagnetic at all but the lowest temperatures.", "The gap depends on the order: in r²SCAN+U+rVV10 and on the same k-points, another state, with opposed spins and no net moment, has a gap that is 0.07 eV wider."]}, "run_times": {"this_property": ["r²SCAN single point with force-theorem magnetic anisotropy (10 atoms, 3×3×3 k-mesh, spin-polarised): 42 s on 4 vCPUs (Intel Xeon).", "r²SCAN single point with force-theorem magnetic anisotropy, 2 runs (10 atoms, 5×5×5 k-mesh, spin-polarised): 42 s and 48 s (10×10×10 k-mesh for the non-self-consistent bands) on 16 vCPUs.", "pymatgen, Ewald sums of magnetic dipoles: 1 s on 4 vCPUs (Intel Xeon).", "Together these used 27 vCPU-minutes."]}}